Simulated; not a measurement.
{"formula": "Mn3FeS4", "space_group": "P-43m", "property": "effective masses", "method": {"name": "r²SCAN without spin–orbit coupling or phonons, as the bare bands' conductivity masses, averaged over each edge's carriers at 300 K", "program": "The DFT code and BoltzTraP2 26.3.1", "known_error": "We have no test on magnets or on bands as narrow as its holes', whose masses depend strongly on the functional, and whose real carriers often hop as small polarons."}, "notes": ["The distance to the next band is the least at one k-point, among the states within 0.1 eV of the edge.", "The masses are averaged over magnetic domains.", "A density-of-states mass is that of one band with both spins which would hold as many carriers.", "The moments are held in their order, which a real crystal may have lost at 300 K. Another order, even of nearly the same energy, can halve or double a heavy mass.", "The remaining notes are on the crystal's structure and ground state.", "r²SCAN's large moments can open a gap in a chalcogenide or pnictide of Fe, Co or Ni that is really a metal, as FeSe is, though a real gap may also be over twice as wide.", "r²SCAN can choose the wrong magnetic order, or give one to a crystal that really has none."], "caution": "Some of these results are doubtful; see the notes after them.", "structure": {"cell": {"a": 5.613}, "sites": [["Mn", "3c", 0, 0.5, 0.5], ["Fe", "1b", 0.5, 0.5, 0.5], ["S", "4e", 0.2606, 0.2606, 0.2606]], "relaxed_in": "r²SCAN", "starting_structure": "a calculated one from the Open Quantum Materials Database"}, "values": {"electron_mass_mₑ": 1.5, "electron_density_of_states_mass_mₑ": 0.94, "effective_density_of_conduction_states_at_300_K_per_cm3": 2.3e+19, "conduction_bottom_at": "Γ", "distance_to_the_next_conduction_band_of_its_spin_eV": 0.25, "distance_to_the_conduction_bottom_of_the_other_spin_eV": 0.83, "hole_mass_mₑ": 3.7, "hole_density_of_states_mass_mₑ": 3.4, "effective_density_of_valence_states_at_300_K_per_cm3": 1.6e+20, "valence_top_at": "M", "distance_to_the_next_valence_band_of_its_spin_eV": 0.77, "distance_to_the_valence_top_of_the_other_spin_eV": 0.77}, "ground_state": {"method": "r²SCAN", "program": "dft", "energy_above_hull_meV_per_atom": 91, "magnetic_order": "ferrimagnetic"}, "notes_on_the_results": {"notes": ["The gap of these bands, 0.36 eV, is well under HSE06's, 2.01, but HSE06 can overstate the gaps of such compounds, so either may be the nearer.", "The real crystal may be a metal, without these band edges.", "The remaining notes are on the crystal's structure and ground state.", "In its magnetic order, a distortion strains the crystal by up to 1.4% and shifts atoms by up to 0.02 Å, which is averaged out in the structure that is given."]}, "run_times": {"this_property": ["r²SCAN single point with band energies, 2 runs (8 atoms, 250 k-points, spin-polarised): 27 s (bands at 42 k-points) and 31 s (bands at 45 k-points) on 4 vCPUs (AMD EPYC).", "r²SCAN single point with band energies, 3 runs (8 atoms, 250 k-points, spin-polarised): from 17 s (bands at 145 k-points) to 22 s (bands at 320 k-points) on 16 vCPUs (AMD EPYC), summing to 58 s.", "BoltzTraP2, band interpolation and Boltzmann transport (8 atoms, 3 bands, 192 irreducible k-points): 4 s on 4 vCPUs (AMD EPYC).", "Together these used 20 vCPU-minutes."]}}